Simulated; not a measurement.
{"formula": "KMnAs2O7", "space_group": "P-1", "property": "band gap", "method": {"name": "HSE06, without phonons or spin–orbit coupling", "program": "dft", "known_error": "In our tests on 44 magnetic insulators of 3d metals, HSE06 missed the measured gap, mostly an edge of absorption, by 0.7 eV on average, and was usually too wide."}, "notes": ["Excitations within a partly filled d shell can absorb light far below this gap.", "Coordinates of k are in the reciprocal axes of the conventional cell.", "The remaining notes are on the crystal's structure and ground state.", "r²SCAN+U can choose the wrong magnetic order, or give one to a crystal that really has none."], "values": {"band_gap_eV": 3.1, "gap_type": "indirect", "valence_top_at": "zone-boundary point k = (0.5, −0.5, 0)", "conduction_bottom_at": "zone-boundary point k = (0, 0, 0.5)", "least_direct_gap_eV": 3.33, "least_direct_gap_at": "Γ", "sizes_of_the_largest_moments_within_atomic_spheres_μB": {"Mn": 3.35}}, "structure": {"cell": {"a": 6.228, "b": 6.315, "c": 8.572, "alpha": 96.5, "beta": 102.39, "gamma": 103.5}, "sites": [["K", "1a", 0, 0, 0], ["K", "1b", 0, 0, 0.5], ["Mn", "2i", 0.3819, 0.693, 0.2251], ["As", "2i", 0.166, 0.4714, 0.8051], ["As", "2i", 0.4819, 0.2441, 0.3333], ["O", "2i", 0.0972, 0.6952, 0.2811], ["O", "2i", 0.2024, 0.6533, 0.9679], ["O", "2i", 0.2296, 0.6193, 0.6483], ["O", "2i", 0.3208, 0.3799, 0.2192], ["O", "2i", 0.3229, 0.2859, 0.8189], ["O", "2i", 0.429, 1.0016, 0.2116], ["O", "2i", 0.4355, 0.2332, 0.5149]], "relaxed_in": "r²SCAN+U (U = 1.7 eV on Mn)", "starting_structure": "a guess, made by putting other elements into another crystal's structure, and relaxing or resizing it with learned potentials"}, "ground_state": {"method": "r²SCAN+U", "program": "dft", "energy_above_hull_meV_per_atom": 0, "band_gap_eV": 1.56, "magnetic_order": "antiferromagnetic"}, "run_times": {"this_property": ["HSE06 single point with band energies (22 atoms, 24 k-points, bands at 5 k-points, spin-polarised): 95 s on 16 vCPUs (Intel Xeon)."]}}